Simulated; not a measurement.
{"formula": "Ba3Tb2O5Cl2", "space_group": "I4/mmm", "property": "surface energy and band edges", "of": {"face": "(0 0 1)", "termination": "Cl, with Ba at 1.09 Å beneath it as cut"}, "method": {"name": "r²SCAN on a slab, with HSE06 for the band edges that are marked so", "program": "our DFT code", "known_error": "In our tests on ten faces, ionisation energies were on average 0.4 eV off in HSE06 and 0.8 in r²SCAN, and up to 1.1 and 1.7 too low (MgO), and seven faces' affinities 0.3 and 0.4 eV off on average, and up to 0.9 and 1.2; the surface energy is untested."}, "notes": ["The cut breaks 10.1 Ba–Cl (3.31 Å) bonds per nm², for the two new faces together.", "The band edges leave out the 4f levels of Tb, which may really lie in the gap and set the ionisation energy or the affinity.", "The slab is bare and stoichiometric. A learned potential (PET-OMat) chose its cut and starting positions, from which r²SCAN relaxed it, with its middle held. A reconstruction may have been missed.", "The remaining notes are on the crystal's structure and ground state.", "Tb is calculated as trivalent, with its 4f electrons held in the core, so their moment and levels are left out. Its PAW file is pslibrary's, regenerated with an added f projector that was set by agreement with VASP.", "Tb's filled 4f level can really lie above the anions' bands, and narrow the gap greatly.", "The gap in r²SCAN is usually too narrow, unless a real 4f level lies inside it."], "structure": {"cell": {"a": 4.444, "c": 24.975}, "sites": [["Ba", "2a", 0, 0, 0], ["Ba", "4e", 0, 0, 0.162], ["Tb", "4e", 0, 0, 0.4141], ["O", "2b", 0, 0, 0.5], ["O", "8g", 0, 0.5, 0.0975], ["Cl", "4e", 0, 0, 0.2944]], "relaxed_in": "r²SCAN", "starting_structure": "a calculated one from the Open Quantum Materials Database", "slab": {"atoms": 24, "thickness_A": 25.0, "surface_cell": {"a": 4.44, "b": 4.44, "gamma": 90.0}}}, "values": {"surface_energy_J_per_m2": 0.18, "ionisation_energy_eV": 5.72, "electron_affinity_eV": 1.72, "ionisation_energy_hse06_eV": 6.46, "electron_affinity_hse06_eV": 1.46, "gap_at_face_eV": 4.0, "tensile_surface_stress_averaged_over_directions_N_per_m": 0.5, "outer_atoms_move_out_from_slab_middle_A": {"Cl": 0.0}}, "ground_state": {"method": "r²SCAN", "program": "our DFT code", "energy_above_hull_meV_per_atom": 6, "magnetic_order_without_4f_moments": "none"}, "run_times": {"this_property": ["The learned potential PET-OMat, first guess at the structure, which DFT may not use (12 atoms): 11 s on 4 vCPUs (AMD EPYC).", "The learned potential PET-OMat, screening and relaxations of candidate slabs (at most 128 atoms, 12 faces): 7.1 min on 16 vCPUs (AMD EPYC).", "Our DFT code, r²SCAN relaxation in a fixed cell (12 atoms, 16 k-points, cell with vacuum, 4 steps): 14 s on 4 vCPUs (AMD EPYC).", "Our DFT code, r²SCAN relaxation in a fixed cell (24 atoms, 16 k-points, cell with vacuum, 2 steps): 12 s on 16 vCPUs (AMD EPYC).", "Our DFT code, r²SCAN single point, 4 runs: from 8 s (12 atoms, 9 k-points, cell with vacuum) to 22 s (24 atoms, 25 k-points, cell with vacuum) on 4 vCPUs (AMD EPYC), summing to 49 s.", "Our DFT code, r²SCAN single point with band energies (24 atoms, 25 k-points, bands at 23 k-points, cell with vacuum): 18 s on 16 vCPUs (AMD EPYC).", "Our DFT code, r²SCAN single point with band energies (12 atoms, 25 k-points, bands at 1 k-point): 7 s on 4 vCPUs (AMD EPYC).", "Our DFT code, HSE06 single point with band energies (12 atoms, 25 k-points, bands at 3 k-points): 48 s on 16 vCPUs (AMD EPYC).", "Our DFT code, HSE06 single point (12 atoms, 9 k-points, cell with vacuum): 24 s on 16 vCPUs (Intel Xeon).", "Together these used 2.4 vCPU-hours."]}}